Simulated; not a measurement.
{"formula": "KHBr3", "space_group": "P2_1/c", "property": "effective masses", "method": {"name": "r²SCAN+rVV10 without spin–orbit coupling or phonons, as the bare bands' conductivity masses, averaged over each edge's carriers at 300 K", "program": "The DFT code and BoltzTraP2 26.3.1", "known_error": "Our tests don't cover masses that fail their checks, or that are from a gap under 0.1 eV."}, "caution": "Some of these results are doubtful; see the notes after them.", "values": {"electron_mass_mₑ": null, "hole_mass_mₑ": null}, "structure": {"cell": {"a": 8.562, "b": 6.327, "c": 11.477, "beta": 110.44}, "sites": [["K", "4e", 0.2382, 0.2033, 0.33], ["H", "4e", 0.2898, 0.5551, 0.1222], ["Br", "4e", 0.1325, 0.7243, 0.6054], ["Br", "4e", 0.1474, 0.7143, 0.3597], ["Br", "4e", 0.4192, 0.1239, 0.636]], "relaxed_in": "r²SCAN+rVV10", "starting_structure": "a calculated one from the Alexandria database"}, "ground_state": {"method": "r²SCAN+rVV10", "program": "dft", "energy_above_hull_meV_per_atom": 64, "magnetic_order": "none"}, "notes_on_the_results": {"notes": ["Carrier masses, by BoltzTraP2 on the DFT code's bands in r²SCAN+rVV10 without spin–orbit coupling, whose gap is 0.05 eV. They are averaged over the carriers in all of a band edge's valleys at 300 K, with one relaxation time. Below, k is in the reciprocal axes of the conventional cell. The figures in these notes are only a guide, and aren't given as values.", "Electrons, whose edge lies at a point near k = (0.15, 0, −0.48): 0.009 mₑ along c, 1.65 along b and 2.68 normal to the bc plane, with a harmonic mean of 0.026. Their band comes within 0.02 eV of that edge at the zone-boundary point k = (0, 0.5, 0.5), where the gap counts as direct. Their density-of-states mass, with all bands and valleys, is 1.57 mₑ. At the edge's own wavevector, the next band lies 0.13 eV higher. Among the states within 0.1 eV of the edge, that vertical distance falls to zero.", "Holes, whose edge lies at a point near k = (0.15, 0, −0.48): 0.009 mₑ along c, 2.11 along b and 3.53 normal to the bc plane, with a harmonic mean of 0.027. Their band comes within 0.02 eV of that edge at the zone-boundary point k = (0, 0.5, 0.5), where the gap counts as direct. Their density-of-states mass, with all bands and valleys, is 2.81 mₑ. At the edge's own wavevector, the next band lies 0.13 eV lower. Among the states within 0.1 eV of the edge, that vertical distance falls to zero.", "The interpolation failed our checks on a uniform k-mesh of 96 points, so these masses are from one of 700, with any finer points near the band edges.", "With a gap under 0.1 eV the masses are unsure, since a slight error in the levels could close it, or change a light mass greatly.", "These masses aren't settled, since they fail our usual checks: an interpolated band edge lies 33 meV from the calculated one; the electrons' and holes' interpolated slopes are too far from the calculated ones.", "The remaining notes are on the crystal's structure and ground state.", "In r²SCAN+rVV10, a gap as narrow as this crystal's is often half the real one, or less."]}, "run_times": {"this_property": ["r²SCAN+rVV10 single point with band energies, 42 runs (20 atoms, 96 k-points): from 6 s (bands at 2 k-points) to 2.3 min (bands at 624 k-points) on 16 vCPUs, summing to 34 min.", "BoltzTraP2, band interpolation and Boltzmann transport (20 atoms, 4 bands, 660 irreducible k-points): 11 s on 4 vCPUs (AMD EPYC).", "BoltzTraP2, band interpolation and Boltzmann transport, 2 runs (20 atoms, 4 bands): 64 s (1,826 irreducible k-points) and 7.2 min (5,361 irreducible k-points) on 32 vCPUs (Intel Xeon).", "Together these used 13 vCPU-hours."]}}